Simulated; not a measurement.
{"formula": "NiGeSbO6", "space_group": "P-31c", "property": "relaxed structure and formation energy", "method": {"name": "r²SCAN+U (U = 2.4 eV on Ni)", "program": "dft", "known_error": "On oxides and halides with a U in our tests, it missed measured formation enthalpies by 0.03 eV per atom and volumes by 1% on average. Its competing phases and elements may have used one too. Put on one zero, their energies agreed within 0.13 meV per atom in nine of ten, but about one magnetic run in fifty ended in another state."}, "notes": ["A learned potential took the relaxation's first steps, and DFT finished it. No distortion of lower symmetry was looked for, except any that an order of spins or orbitals brings, so the crystal may be unstable against one.", "The values with spin–orbit coupling rest on a further run, with no atom moved and the spins started along c. All the others leave it out.", "The hull is built from a list of measured and predicted phases of these elements, in the same method. Most of those were relaxed by a learned potential and then loosely by DFT, which in a few left the potential's cell as it was.", "The energies of the metals with a U, and of O₂, F₂ and Cl₂, each have a shift that is fitted to measured formation enthalpies.", "Our list of phases has no other structure of this formula, so none was compared.", "Its gap is called direct or indirect in the zone of the magnetic cell, which is twice as large as the crystal's primitive cell and folds its bands.", "In our tests on oxides, the gap in r²SCAN with a U missed measured ones by 0.5 eV on average, and was about as often too wide as too narrow.", "r²SCAN+U can choose the wrong magnetic order, or give one to a crystal that really has none."], "caution": "Some of these results are doubtful; see the notes after them.", "structure": {"cell": {"a": 5.058, "c": 8.579}, "sites": [["Ni", "2b", 0, 0, 0], ["Ge", "2c", "1/3", "2/3", 0.25], ["Sb", "2d", "2/3", "1/3", 0.25], ["O", "12i", 0.0138, 0.3562, 0.1301]], "relaxed_in": "r²SCAN+U (U = 2.4 eV on Ni)", "before_relaxation": {"source": "a calculated one from the Alexandria database", "space_group": "P-31c", "cell": {"a": 5.115, "c": 8.726}, "sites": [["Ni", "2b", 0, 0, 0], ["Ge", "2c", "1/3", "2/3", 0.25], ["Sb", "2d", "2/3", "1/3", 0.25], ["O", "12i", 0.0136, 0.3556, 0.1305]]}}, "values": {"formation_energy_eV_per_atom": -1.426, "energy_above_hull_meV_per_atom": 171, "band_gap_eV": 0.27, "gap_is_direct": false, "least_direct_gap_eV": 0.29, "density_g_per_cm3": 6.1, "volume_Å3_per_atom": 10.56, "magnetic_order": "antiferromagnetic", "kind_of_order_is_decided_in_this_method": true, "net_moment_μB_per_formula_unit": 0.0, "formation_energy_with_spin_orbit_eV_per_atom": -1.421, "band_gap_with_spin_orbit_eV": 0.27, "dimensions_of_bonding": 3, "is_polar": false, "nearest_neighbours_Å": {"Ge–O": 1.9, "Sb–O": 1.99, "Ni–O": 2.09}, "neighbours": {"Ni": "6 O at 2.09 Å [NiO₆ octahedron, angles 86 to 94°]", "Ge": "6 O at 1.90 Å [GeO₆ octahedron, angles 85 to 93°]", "Sb": "6 O at 1.99 Å [SbO₆ octahedron, angles 80 to 96°]", "O": "1 Ge at 1.90 Å, 1 Sb at 1.99 Å and 1 Ni at 2.09 Å"}, "shortest_distances_of_other_pairs_Å": {"Ge–Sb": 2.92, "Ni–Ge": 3.62, "Ni–Sb": 3.62}, "lowest_mixture_of_other_formulas": [{"formula": "NiSb2O6", "space_group": "P4_2/mnm", "share_of_atoms": 0.5, "formation_energy_eV_per_atom": -1.619, "structure_is_from": "the Materials Project"}, {"formula": "GeO2", "space_group": "P4_2/mnm", "share_of_atoms": 0.25, "formation_energy_eV_per_atom": -1.917, "structure_is_from": "the Materials Project"}, {"formula": "Ni2GeO4", "space_group": "Fd-3m", "share_of_atoms": 0.194, "formation_energy_eV_per_atom": -1.587, "structure_is_from": "the Materials Project"}, {"formula": "O2", "share_of_atoms": 0.056}], "energy_above_that_mixture_meV_per_atom": 171}, "notes_on_the_results": {"notes": ["Through its 6 O, Ni shares corners with 6 Ge and 6 Sb. Through its 6 O, Ge shares edges with 3 Sb, and corners with 6 Ni. Through its 6 O, Sb shares edges with 3 Ge, and corners with 6 Ni.", "The formation energy is relative to Ni's fitted energy, diamond Ge, rhombohedral Sb and O₂'s fitted energy.", "In its magnetic order, a distortion strains the crystal by up to 2.8% and shifts atoms by up to 0.08 Å, which is averaged out in the structure that is given. Before that averaging, Ni has 6 O (2 at 2.04, 2 at 2.05 and 2 at 2.18 Å).", "Occupations of the d shells' natural orbitals, out of 1 for each spin, with U = 2.4 eV on Ni: Ni, majority 1.00 × 3, 0.99 × 2 and minority 1.00, 0.98, 0.96, 0.15, 0.12.", "The electrons with a U may settle in several states, and this is the lowest that a search found in this cell.", "Spin–orbit coupling changes the gap by at most a third, and on average narrows the direct gaps by under a third of the least one, so the bands are taken not to be inverted by it. Its band edges weren't searched for again with spin–orbit coupling, so its gap with that may be too wide."]}, "run_times": {"relaxation_and_ground_state": ["The learned potential PET-OMat, first guess at the structure, which DFT may not use (18 atoms): 11 s on 4 vCPUs (AMD EPYC).", "r²SCAN+U single point, 8 runs: from 12 s (18 atoms, 196 k-points, light settings) to 32 s (36 atoms, 16 k-points, spin-polarised, light settings) on 4 vCPUs (AMD EPYC), summing to 2.5 min.", "r²SCAN+U single point, 18 runs (spin-polarised): from 9 s (18 atoms, 192 k-points, light settings) to 3.6 min (72 atoms, 192 k-points) on 16 vCPUs, summing to 13 min.", "r²SCAN+U search for the lowest filling of the orbitals, 3 runs (spin-polarised, light settings): from 37 s to 63 s (both of those: 18 atoms, 18 k-points) on 4 vCPUs (AMD EPYC), summing to 2.4 min.", "r²SCAN+U relaxation, 6 runs (spin-polarised): from 27 s (18 atoms, 320 k-points, 6 steps) to 3.1 min (72 atoms, 60 k-points, 9 steps) on 16 vCPUs, summing to 8.6 min.", "r²SCAN+U single point with band energies, 3 runs (36 atoms, spin-polarised): from 23 s (45 k-points, bands at 13 k-points) to 2.4 min (384 k-points, bands at 125 k-points) on 16 vCPUs (AMD EPYC), summing to 4.8 min.", "r²SCAN+U+SOC single point with band energies (36 atoms, 45 k-points, bands at 13 k-points): 6.9 min on 16 vCPUs (AMD EPYC).", "Together these used 9.1 vCPU-hours."]}}